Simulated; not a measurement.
{"formula": "MgMn3C", "space_group": "P4mm", "property": "magnetocrystalline anisotropy and orbital moments", "method": {"name": "r²SCAN with spin–orbit coupling, in the projected form, by second variation, summed by tetrahedra, without the spins' canting", "program": "dft", "known_error": "On 20 ferromagnetic metals in our tests, given their measured structures and orders, it had the measured easy direction for 16 and the anisotropy constant within a factor of two for 10, but another order can reverse its sign. r²SCAN has no unique form for spins that can tilt. On 60 random magnets with small cells, in the DFT code but with smearing, older PAW data and coarser k-meshes, the spin–orbit part in its multicollinear form, which we trust less, differed from the projected form's by a median of 21%, and had the other sign for 6."}, "notes": ["The remaining notes are on the crystal's structure and ground state.", "r²SCAN can give a metal moments that are too large, or that the real one lacks, and can choose the wrong order.", "r²SCAN's large moments on Mn made several metals' volumes over 5% too large in our tests."], "caution": "The crystal's structure or ground state is in some doubt; see the notes after the results.", "values": {"anisotropy_constant_MJ_per_m3": -1.16, "anisotropy_energy_meV_per_magnetic_atom": -0.16, "easy_plane_at_right_angles_to": "c", "direction_is_clear_of_the_k_point_error": true, "orbital_moments_μB": {"spins along c": {"Mn2": 0.008, "Mn1": 0.015, "C": -0.003}, "spins along a": {"Mn2": 0.01, "Mn1": 0.007, "C": 0.0}}}, "structure": {"cell": {"a": 4.124, "c": 3.937}, "sites": [["Mg", "1a", 0, 0, 0], ["Mn", "1b", 0.5, 0.5, 0.0162], ["Mn", "2c", 0.5, 0, 0.5068], ["C", "1b", 0.5, 0.5, 0.5224]], "relaxed_in": "r²SCAN", "starting_structure": "a calculated one from the Alexandria database"}, "ground_state": {"method": "r²SCAN", "program": "dft", "energy_above_hull_meV_per_atom": 6, "magnetic_order": "antiferromagnetic", "kind_of_order_is_decided_in_this_method": false}, "notes_on_the_results": {"notes": ["In the calculated order, spins are opposed in all of the Mn1–Mn2 pairs at 2.83 Å and in none at 2.88 Å. An element's sites are numbered as they come in the structure. The real crystal's pattern can be another.", "Spin–orbit coupling is added to the collinear state by second variation. In r²SCAN the spin moments within atomic spheres are Mg ±0.07, Mn2 ±3.26, Mn1 ±2.72, C ±0.10 μB.", "The spins lie in the plane at right angles to c. Along c they cost 0.162 meV per magnetic atom more, so K = −1.16 MJ/m³, to within about 0.01 from the k-points and how they are summed.", "In meV per magnetic atom, the energy along a less that along c is made of −0.026 from spin–orbit coupling in second variation with smearing, +0.000 from removing the smearing and −0.136 from the dipolar fields between the atoms (without a sample's shape). Half the change in each element's spin–orbit energy is Mg +0.000, Mn −0.026, C +0.000. That splits what two elements cause together equally between them, and would add up to the first part if second order were exact.", "Orbital moments are means over a site's atoms, projected on orthogonalised (Löwdin) atomic orbitals, in second variation, and positive where parallel to the atom's spin.", "The dipolar part is summed over the spin density of the run without spin–orbit coupling. It leaves out each atom's field on itself, taking an atom to be all the points that lie nearest to it. With touching spheres as the atoms, it would be −0.133 meV per magnetic atom, in place of −0.136.", "In its projected form, r²SCAN sees the spin density only along the direction that is being tested, so a tilt of the spins away from that direction has no exchange field. Symmetry lets the spins cant when they lie along some of these directions. The projected form leaves out the energy of that canting, which can exceed the whole anisotropy, and reverse its sign.", "The finest k-mesh has 3,240 points. The directions' energies are summed on it by tetrahedra, which have no smearing but converge more slowly with the k-mesh. The density, the spin and orbital moments and the elements' shares have a Gaussian smearing of 0.1 eV. The PAW data and the cutoff, of 528 eV, are the defaults of the DFT code.", "The anisotropy is for 0 K, and includes the dipolar energy. We haven't tested the orbital moments against measurements. The anisotropy belongs to the distorted crystal, and can be quite different in space group Pm-3m, with which the relaxation began.", "The remaining notes are on the crystal's structure and ground state.", "The crystal's relaxation began in space group Pm-3m with 5 atoms in the primitive cell, and didn't keep that symmetry.", "Against the structure on which the magnetic orders were first compared, the lowest one's relaxation strains the crystal by up to 3.0% and shifts atoms by up to 0.05 Å."]}, "run_times": {"this_property": ["r²SCAN single point (10 atoms, 405 k-points, spin-polarised): 39 s on 4 vCPUs (Intel Xeon).", "NumPy and SciPy, dipolar sum over the spin density: 9 s on 4 vCPUs (Intel Xeon).", "r²SCAN single point with force-theorem magnetic anisotropy, continued from the converged state (10 atoms, 405 k-points, 3,240-point k-mesh for the non-self-consistent bands, spin-polarised): 11 min on 4 vCPUs (Intel Xeon).", "Together these used 47 vCPU-minutes."]}}